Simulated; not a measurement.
{"formula": "InCrS2", "space_group": "Cm", "property": "altermagnetism and spin splitting", "method": {"name": "r²SCAN", "program": "dft", "known_error": "Its classing of a given order agreed with a second analysis for all 137 antiferromagnets in our tests, so it is as sure as the calculated order and structure."}, "notes": ["The remaining notes are on the crystal's structure and ground state.", "r²SCAN can choose the wrong magnetic order, or give one to a crystal that really has none."], "caution": "The crystal's structure or ground state is in some doubt; see the notes after the results.", "structure": {"cell": {"a": 16.501, "b": 3.536, "c": 5.983, "beta": 96.98}, "sites": [["In", "2a", 0, 0, 0], ["In", "2a", 0.4068, 0, 0.5114], ["Cr", "2a", 0.2019, 0, 0.4329], ["Cr", "2a", 0.7093, 0, 0.9579], ["S", "2a", 0.1309, 0, 0.7614], ["S", "2a", 0.2907, 0, 0.1429], ["S", "2a", 0.6199, 0, 0.2478], ["S", "2a", 0.7835, 0, 0.6324]], "relaxed_in": "r²SCAN", "starting_structure": "a calculated one from the Alexandria database"}, "values": {"is_altermagnet": false, "largest_spin_moment_within_a_sphere_μB": 2.72}, "ground_state": {"method": "r²SCAN", "program": "dft", "energy_above_hull_meV_per_atom": 32, "magnetic_order": "antiferromagnetic"}, "notes_on_the_results": {"notes": ["In the calculated order, spins are opposed in all of the Cr1–Cr2 pairs at 3.36 Å and in none of the Cr1–Cr1 pairs at 3.54 Å. An element's sites are numbered as they come in the structure. The real crystal's pattern can be another.", "It isn't an altermagnet, since a translation takes one spin's atoms to the other's, which makes the two spins' bands the same at every k-point. None of the orders that were searched is one.", "The remaining notes are on the crystal's structure and ground state.", "The crystal's relaxation began in space group R3m with 4 atoms in the primitive cell, and didn't keep that symmetry.", "Against the structure on which the magnetic orders were first compared, the lowest one's relaxation strains the crystal by up to 1.2% and shifts atoms by up to 0.80 Å.", "Without a U, the gap in r²SCAN of a compound with moments on an open d shell can be several times too narrow."]}}